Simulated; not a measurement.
{"formula": "W18O49", "space_group": "P2/m", "property": "a calculation that gave no result", "of": "relaxed structure and ground state", "method": {"name": "AM05", "program": "VASP 6.6.1", "in_general": "The crystal is relaxed with density functional theory in VASP, a plane-wave PAW code, using AM05, a GGA functional, with spin. DFT starts from a learned potential's guess (PET-MAD or PET-OMat) where that lies near the starting structure, and from the starting structure too where the guess goes far. A few collinear magnetic orders are tried wherever a moment survives, and the relaxation keeps the starting symmetry unless such an order lowers it. All this is at 0 K, for perfectly ordered crystals, without zero-point energy, spin–orbit coupling, a Hubbard U or long-range dispersion forces. VASP gives the energies, forces and stresses, and our own optimiser moves the atoms and the cell, with the stress corrected for the finite cutoff.", "caveats": ["This is the oxide that is also written WO₂.₇₂."]}, "notes": ["Its times may leave out other runs that it had begun."], "structure": {"relaxed_in": null, "starting_structure": "a calculated one from the Materials Project", "before_relaxation": {"space_group": "P2/m", "cell": {"a": 14.199, "b": 3.859, "c": 18.287, "beta": 109.71}, "sites": [["W", "2m", 0.0254, 0, 0.7766], ["W", "2m", 0.083, 0, 0.5834], ["W", "2m", 0.1252, 0, 0.0849], ["W", "2m", 0.1921, 0, 0.4176], ["W", "2m", 0.2537, 0, 0.7605], ["W", "2m", 0.2865, 0, 0.9506], ["W", "2m", 0.3449, 0, 0.2797], ["W", "2m", 0.3725, 0, 0.6277], ["W", "2m", 0.4998, 0, 0.8568], ["O", "1a", 0, 0, 0], ["O", "2m", 0.0289, 0, 0.146], ["O", "2m", 0.0738, 0, 0.4687], ["O", "2m", 0.0862, 0, 0.312], ["O", "2m", 0.105, 0, 0.6998], ["O", "2m", 0.1756, 0, 0.8413], ["O", "2m", 0.2067, 0, 0.0231], ["O", "2m", 0.2267, 0, 0.1898], ["O", "2m", 0.2336, 0, 0.6398], ["O", "2m", 0.2896, 0, 0.3589], ["O", "2m", 0.3081, 0, 0.5215], ["O", "2m", 0.3619, 0, 0.8711], ["O", "2m", 0.3891, 0, 0.7455], ["O", "2m", 0.4115, 0, 0.1961], ["O", "2m", 0.4145, 0, 0.0414], ["O", "2m", 0.4882, 0, 0.3512], ["O", "2n", 0.0338, 0.5, 0.7772], ["O", "2n", 0.0812, 0.5, 0.5835], ["O", "2n", 0.1251, 0.5, 0.0878], ["O", "2n", 0.1899, 0.5, 0.4208], ["O", "2n", 0.2527, 0.5, 0.7606], ["O", "2n", 0.2853, 0.5, 0.9495], ["O", "2n", 0.3498, 0.5, 0.2793], ["O", "2n", 0.3721, 0.5, 0.6322], ["O", "2n", 0.4906, 0.5, 0.8563]]}}, "notes_on_the_results": {"notes": ["The electrons did not reach self-consistency."]}, "run_times": {"this_calculation": ["The learned potential PET-MAD, first guess at the structure, which DFT may not use (67 atoms): 29 s on 4 vCPUs (Intel Xeon).", "VASP, AM05 single point, with its SCF unconverged, 4 runs (67 atoms, 6 k-points, spin-polarised, light settings): 1.7 to 2.3 h each on 32 vCPUs, summing to 8.2 h.", "VASP, check of an input that wasn't run, unfinished, 2 runs: 1 to 2 s each on 32 vCPUs (AMD EPYC).", "Together these used 263 vCPU-hours."]}}